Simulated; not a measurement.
{"material": "amorphous Sb₁₉Ge₈S₅₅Te₁₈", "nominal_atomic_percent": {"Ge": 8.0, "S": 55.0, "Sb": 19.0, "Te": 18.0}, "how_its_cells_were_made": "A learned potential (a NEP) cooled 6 melts of about 100 atoms (starting temperature 1200 K) at 0.7 K/ps, under 0.3 GPa, and another, PET-MAD, annealed them. VASP, in r²SCAN+rVV10 without spin, then relaxed each glass's atoms and volume at 0 K. The melts were cooled under a load, which was chosen to bring six trial glasses near their measured densities. So fast a quench leaves more disorder than a real glass has, and the composition may really crystallise or unmix.", "cell": "Number 2 of 6. One cell's values scatter about the glass's.", "atoms_in_the_cell": {"Ge": 8, "S": 56, "Sb": 20, "Te": 18}, "structure": {"method": "A learned potential's quench, last relaxed in r²SCAN+rVV10 by our DFT code.", "cubic_cell_side_angstrom": 14.444, "positions_angstrom": {"Ge": [[12.92, 14.34, 8.62], [4.03, 13.47, 4.14], [6.71, 11.89, 9.06], [3.7, 9.3, 12.46], [1.35, 11.88, 2.9], [14.21, 11.55, 14.37], [9.93, 8.72, 1.19], [8.99, 2.35, 1.3]], "S": [[9.28, 2.88, 5.76], [4.73, 8.89, 10.53], [0.01, 10.16, 3.24], [4.85, 10.24, 14.13], [13.83, 4.06, 11.56], [13.93, 12.21, 12.26], [10.85, 9.44, 13.72], [2.81, 0.19, 5.61], [12.42, 12.35, 0.95], [2.16, 13.24, 9.11], [10.55, 5.41, 11.75], [11.17, 11.48, 9.23], [8.39, 3.02, 9.86], [7.59, 13.73, 8.23], [0.04, 3.39, 1.17], [4.0, 4.03, 0.84], [1.71, 12.35, 0.73], [10.71, 3.26, 2.37], [4.2, 0.12, 2.26], [5.11, 7.5, 2.34], [8.19, 3.74, 14.19], [9.31, 12.69, 2.89], [11.75, 4.21, 8.52], [6.38, 10.17, 6.13], [3.18, 7.43, 13.51], [1.76, 9.6, 8.08], [6.88, 13.27, 13.97], [5.18, 11.05, 7.55], [6.06, 13.33, 5.06], [7.29, 1.53, 2.52], [0.17, 13.55, 3.76], [10.0, 6.5, 1.28], [0.75, 5.8, 8.36], [11.59, 0.3, 4.44], [13.1, 12.1, 8.94], [5.43, 6.52, 5.89], [0.85, 7.29, 11.17], [3.05, 8.81, 6.79], [10.9, 0.61, 7.96], [13.49, 0.85, 10.54], [0.23, 4.37, 6.96], [8.77, 7.77, 5.77], [1.69, 6.37, 2.01], [3.26, 11.38, 3.95], [8.17, 10.33, 9.62], [13.21, 6.61, 14.24], [2.11, 10.71, 11.81], [11.0, 9.36, 3.07], [7.32, 4.75, 3.17], [10.15, 11.47, 5.95], [8.26, 7.77, 12.31], [5.36, 12.37, 10.77], [0.25, 9.38, 14.37], [14.42, 0.61, 7.13], [9.94, 0.73, 0.07], [7.99, 9.77, 1.13]], "Sb": [[12.23, 4.54, 13.4], [6.64, 13.65, 2.06], [12.68, 11.94, 3.41], [13.38, 6.01, 10.07], [6.89, 8.02, 7.24], [3.34, 8.73, 1.16], [12.48, 14.16, 12.48], [13.53, 8.35, 12.46], [8.96, 10.45, 4.04], [3.85, 5.44, 2.84], [11.63, 2.16, 6.11], [7.06, 9.91, 11.88], [1.31, 12.97, 6.8], [9.49, 13.73, 5.15], [9.65, 4.73, 4.08], [1.78, 4.76, 14.4], [10.76, 3.26, 10.54], [3.24, 11.03, 9.69], [5.34, 14.36, 7.25], [7.62, 5.8, 0.96]], "Te": [[2.35, 2.48, 9.15], [7.55, 5.19, 9.29], [8.12, 0.61, 12.88], [3.58, 6.42, 7.43], [9.18, 11.26, 13.67], [1.93, 2.01, 12.67], [4.26, 3.5, 10.81], [0.47, 1.11, 0.46], [10.19, 12.85, 11.11], [3.42, 3.36, 6.73], [6.06, 2.59, 6.89], [4.02, 0.29, 13.32], [0.79, 5.24, 4.75], [5.29, 0.83, 10.91], [12.49, 7.79, 6.32], [12.89, 6.48, 3.96], [6.6, 6.16, 11.65], [10.4, 6.39, 7.34]]}}, "density": {"method": "The volume that VASP's r²SCAN+rVV10 gave after the learned potential's quench.", "known_error": "It was about 4% under the measured density in 32 chalcogenide glasses and films.", "g_per_cm3": 3.92}, "thermal_conductivity": {"method": "Calculated by the harmonic theory of Allen and Feldman, in r²SCAN+rVV10 without spin, by our plane-wave PAW DFT code. That relaxed the cell's atoms again at its volume, to 0.003 eV/Å, and found its force constants by perturbation theory, at 300 eV and Γ. They were interpolated to 4×4×4 wavevectors. The long-ranged forces of the Born charges are left out in this cell, where the filled and empty levels at that k-point, which may be a defect's, lie within 0.5 eV, and the levels there are smeared by 0.05 eV. A mode's diffusivity sums its couplings to the others by the heat flux, and we gave that sum's delta function a Gaussian's standard deviation of 0.45 meV, which is four spacings of the lower half of the modes. The modes have Bose–Einstein statistics, and the structure is frozen at every temperature. Anharmonicity, the long free paths of sound waves, any electrons' heat and a film's interfaces are left out.", "known_error": "It usually reads low, and it failed its check on changes. For about 35 chalcogenide glasses and films at room temperature, it gave a median of about 0.75 of the measured value, and 0.6 to 1.15 for eight in ten. Most bulk selenides read about 0.7, as did Ge₂Sb₂Te₅, the best-measured film, while one laboratory's films and two Te-rich glasses mostly read high. It followed the changes among bulk Ge–Ga–Se glasses, but among like tellurides it did worse than assuming none. Other temperatures are unchecked, and many such glasses soften or crystallise below 600 K.", "at_300_k_w_per_m_k": 0.165, "along_x_y_and_z_at_300_k_w_per_m_k": [0.164, 0.165, 0.167], "by_temperature_w_per_m_k": {"100 K": 0.144, "150 K": 0.155, "200 K": 0.161, "250 K": 0.164, "300 K": 0.165, "400 K": 0.167, "500 K": 0.168, "600 K": 0.168}}, "run_times": ["r²SCAN+rVV10 relaxation, perturbation theory and Allen–Feldman sums in our DFT code (102 atoms): 895 s on 16 vCPUs (AMD EPYC)."]}